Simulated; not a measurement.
{"formula": "YNi4Rh2", "space_group": "I4/mmm", "property": "Bader charges", "method": {"name": "r²SCAN, with Bader's analysis of the density", "program": "our DFT code", "known_error": "In our tests on over 100 crystals, our DFT code's and VASP's mean charges of an element differed by 0.01 e in the median, and by about 0.3 e at most, in perchlorates, where our DFT code's match a calculation with all the electrons."}, "notes": ["A Bader charge is not an oxidation state: in a salt it's usually smaller, and in an alloy it also counts how the atoms share the space.", "Our own script averages the atoms' charges, and gives any maximum of the density on a bond between two like atoms of a non-metal or metalloid to those atoms.", "Electrons between the atoms, as in an electride, count as an atom's unless the density has a maximum there."], "caution": "The crystal's structure or ground state is in some doubt; see the notes after the results.", "values": {"mean_charges_e": {"Y": 1.71, "Ni": -0.19, "Rh": -0.47}, "mean_basin_volumes_Å3": {"Y": 13.6, "Ni": 12.5, "Rh": 16.0}}, "structure": {"cell": {"a": 6.174, "c": 5.027}, "sites": [["Y", "2a", 0, 0, 0], ["Ni", "8h", 0.3077, 0.3077, 0], ["Rh", "4d", 0, 0.5, 0.25]], "relaxed_in": "r²SCAN", "starting_structure": "a calculated one from the Alexandria database"}, "ground_state": {"method": "r²SCAN", "program": "our DFT code", "energy_above_hull_meV_per_atom": 94, "magnetic_order": "antiferromagnetic"}, "notes_on_the_results": {"notes": ["The remaining notes are on the crystal's structure and ground state.", "DFT often gives a metal weak moments that the real one lacks, so this one's may not be real."]}, "run_times": {"this_property": ["Our DFT code, r²SCAN single point with Bader charges (14 atoms, 500 k-points, spin-polarised): 27 s on 16 vCPUs (AMD EPYC)."]}}